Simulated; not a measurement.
{"formula": "Pd8BiTe2", "space_group": "Cm", "property": "relaxed structure and formation energy", "method": {"name": "r²SCAN", "program": "dft", "known_error": "On compounds other than oxides and halides in our tests, it missed measured formation enthalpies by 0.06 eV per atom and volumes by 1.6% on average. Its competing phases and elements may have used any of our builds. Put on one zero, their energies agreed within 0.13 meV per atom in nine of ten, but about one magnetic run in fifty ended in another state."}, "notes": ["The values with spin–orbit coupling rest on a further run, with no atom moved. All the others leave it out. In our tests on four compounds of Pb, formation energies lay 0.12 eV per atom below measured enthalpies on average without the coupling, and 0.03 below with it.", "The hull is built from a list of measured and predicted phases of these elements, in the same method. Most of those were relaxed by a learned potential and then loosely by DFT, which in a few left the potential's cell as it was.", "In our tests the cohesive energies of 22 transition metals missed by 0.4 eV per atom on average, and a compound carries its elements' errors in proportion.", "Without spin–orbit coupling, which lowers free atoms of Tl, Pb, Bi and Po, the cohesive energy is too high.", "The states at the Fermi level are averaged over about 0.1 eV.", "A label such as Pd1 counts that element's sites, in the structure's order.", "The formation energy is relative to fcc Pd (ferromagnetic in r²SCAN, unlike the real metal; the moments lower that metal by about 10 meV per Pd atom), rhombohedral Bi and trigonal Te."], "structure": {"cell": {"a": 7.461, "b": 13.342, "c": 4.722, "beta": 123.86}, "sites": [["Pd", "2a", 0, 0, 0], ["Pd", "2a", 0.2606, 0, 0.7464], ["Pd", "4b", 0.1315, 0.3809, 0.9402], ["Pd", "4b", 0.3331, 0.1771, 0.1369], ["Pd", "4b", 0.3648, 0.3057, 0.6652], ["Bi", "2a", 0.5995, 0, 0.4176], ["Te", "4b", 0.0802, 0.1602, 0.38]], "relaxed_in": "r²SCAN", "before_relaxation": {"source": "a calculated one from the Alexandria database", "space_group": "Cm", "cell": {"a": 7.455, "b": 13.528, "c": 4.809, "beta": 124.42}, "sites": [["Pd", "2a", 0, 0, 0], ["Pd", "2a", 0.2525, 0, 0.7384], ["Pd", "4b", 0.1225, 0.3798, 0.9283], ["Pd", "4b", 0.3267, 0.1768, 0.1312], ["Pd", "4b", 0.356, 0.306, 0.656], ["Bi", "2a", 0.5947, 0, 0.4116], ["Te", "4b", 0.0724, 0.1594, 0.3728]]}}, "values": {"formation_energy_eV_per_atom": -0.269, "energy_above_hull_meV_per_atom": 18, "cohesive_energy_eV_per_atom": 3.87, "band_gap_eV": 0.0, "states_at_fermi_level_per_eV_per_atom": 0.48, "unenhanced_sommerfeld_coefficient_mJ_per_K2_per_mol_of_atoms": 1.12, "density_g_per_cm3": 11.19, "volume_Å3_per_atom": 17.74, "magnetic_order": "none", "formation_energy_with_spin_orbit_eV_per_atom": -0.241, "band_gap_with_spin_orbit_eV": 0.0, "states_at_fermi_level_with_spin_orbit_per_eV_per_atom": 0.47, "dimensions_of_bonding": 3, "is_polar": true, "nearest_neighbours_Å": {"Pd–Te": 2.6, "Pd–Bi": 2.71}, "neighbours": {"Pd1": "2 Te at 2.64 Å, 1 Bi at 2.71 Å and 8 Pd at 2.79 to 3.22 Å", "Pd2": "2 Te at 2.60 Å, 1 Bi at 2.74 Å and 6 Pd (1 at 2.79, 4 at 2.86 and 1 at 2.93 Å)", "Pd3": "2 Bi at 2.83 and 2.87 Å, 1 Te at 2.84 Å and 9 Pd at 2.86 to 3.25 Å [1 more Te at 3.48 Å]", "Pd4": "3 Te (1 at 2.66, 1 at 2.71 and 1 at 2.98 Å), 9 Pd at 2.86 to 3.31 Å and 1 Bi at 2.89 Å", "Pd5": "3 Te (1 at 2.63, 1 at 2.65 and 1 at 2.85 Å), 8 Pd at 2.87 to 3.31 Å and 1 Bi at 3.07 Å", "Bi": "10 Pd at 2.71 to 3.07 Å", "Te": "9 Pd at 2.60 to 2.98 Å"}, "lowest_mixture_of_other_formulas": [{"formula": "Pd5Bi", "space_group": "C2/m", "share_of_atoms": 0.545, "formation_energy_eV_per_atom": -0.195, "structure_is_from": "Alexandria"}, {"formula": "Pd3Te2", "space_group": "R32", "share_of_atoms": 0.455, "formation_energy_eV_per_atom": -0.398, "structure_is_from": "OQMD"}], "energy_above_that_mixture_meV_per_atom": 18}, "notes_on_the_results": {"notes": ["DFT reaches this structure both by itself and after a learned potential has taken the relaxation's first steps. No distortion of lower symmetry was looked for, except any that an order of spins or orbitals brings, so the crystal may be unstable against one.", "Through their 2 Te, Pd1 and Pd2 each share an edge with 1 Pd, and corners with 14 Pd (Pd–Te–Pd 61 to 159°). Through its 1 Te, Pd3 shares corners with 8 Pd (Pd–Te–Pd 61 to 143°). Through their 3 Te, Pd4 and Pd5 each share edges with 3 Pd, and corners with 18 Pd (Pd–Te–Pd 61 to 166°). That count leaves out Bi.", "Another structure of this formula, one from Alexandria in space group C2/m, lies 1 meV per atom above the crystal, which counts as a tie, and has nearly the same volume.", "No lower state came from starting with parallel spins."]}, "run_times": {"relaxation_and_ground_state": ["The learned potential PET-MAD, first guess at the structure, which DFT may not use (11 atoms): 11 s on 4 vCPUs (Intel Xeon).", "r²SCAN single point, 3 runs (11 atoms): from 33 s (200 k-points, light settings) to 46 s (54 k-points, spin-polarised) on 4 vCPUs (Intel Xeon), summing to 2.1 min.", "r²SCAN single point, 3 runs (11 atoms): from 11 s (200 k-points, spin-polarised, light settings) to 40 s (440 k-points) on 16 vCPUs, summing to 86 s.", "r²SCAN relaxation, 4 runs (11 atoms): from 21 s (72 k-points, 5 steps) to 70 s (192 k-points, 6 steps) on 16 vCPUs (Intel Xeon), summing to 2.9 min.", "r²SCAN single point with band energies (11 atoms, 240 k-points, bands at 346 k-points): 29 s on 16 vCPUs (AMD EPYC).", "r²SCAN single point with density of states (11 atoms, 90 k-points, 720-point k-mesh for the density of states): 14 s on 16 vCPUs (AMD EPYC).", "r²SCAN+SOC single point with density of states (11 atoms, 90 k-points, 720-point k-mesh for the density of states): 2.9 min on 16 vCPUs (Intel Xeon).", "Together these used 2.3 vCPU-hours."]}}